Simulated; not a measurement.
{"formula": "Mg(BF4)3", "space_group": "P6_3/m", "property": "electric field gradients and quadrupole couplings", "method": {"name": "r²SCAN+rVV10", "program": "dft", "known_error": "In our tests on 74 crystals, none a known magnet or with a U, 83 quadrupole couplings lay typically 10% from the measured ones, but small ones can be far off, and in four salts with nearly degenerate d orbitals Fe's Mössbauer splittings were mostly 1.6 to 3 times too large."}, "notes": ["The gradients are for atoms at rest. Vzz is the tensor's principal value of largest size. A coupling is the size of eQVzz/h, for the isotope's tabulated quadrupole moment Q (Stone, IAEA, INDC(NDS)-0833, 2021). A site's number counts its element's sites in the structure's order.", "The gradients are those of the magnetic state, whose order, uneven filling of the orbitals or slight distortion can give a site a gradient or an asymmetry that the structure's symmetry forbids. Where it makes a site's atoms differ, the largest is given. An NQR line leaves out the hyperfine field of that order, which would split it.", "The remaining notes are on the crystal's structure and ground state.", "r²SCAN+rVV10 can give a metal moments that are too large, or that the real one lacks, and can choose the wrong order."], "caution": "Some of these results are doubtful; see the notes after them.", "structure": {"cell": {"a": 9.243, "c": 4.912}, "sites": [["Mg", "2c", "1/3", "2/3", 0.25], ["B", "6h", 0.4053, 0.1205, 0.25], ["F", "6h", 0.0492, 0.3406, 0.25], ["F", "6h", 0.3281, 0.2154, 0.25], ["F", "12i", 0.1594, 0.6506, 0.5171]], "relaxed_in": "r²SCAN+rVV10", "starting_structure": "a calculated one from the Alexandria database"}, "values": {"sites": {"Mg": {"Vzz_1e21_V_per_m2": -1.23, "asymmetry": 0.0, "isotope": "25Mg", "quadrupole_coupling_size_MHz": 5.91, "highest_NQR_line_MHz": 1.77}, "B": {"Vzz_1e21_V_per_m2": -0.44, "asymmetry": 0.84, "Vzz_axis": "at right angles to c", "isotope": "11B", "quadrupole_coupling_size_MHz": 0.433, "highest_NQR_line_MHz": 0.241}, "F1": {"Vzz_1e21_V_per_m2": 11.8, "asymmetry": 0.87}, "F2": {"Vzz_1e21_V_per_m2": -12.2, "asymmetry": 0.84}, "F3": {"Vzz_1e21_V_per_m2": 16.1, "asymmetry": 0.13}}}, "ground_state": {"method": "r²SCAN+rVV10", "program": "dft", "energy_above_hull_meV_per_atom": 69, "magnetic_order": "ferromagnetic", "kind_of_order_is_decided_in_this_method": false}, "notes_on_the_results": {"notes": ["By Löwdin's projections, B's p orbital along the axis of Vzz holds 0.51 electrons, and the two across it 0.50 each on average. These counts move charge from anions to cations, so they compare only between sites with like neighbours, and to about 0.03 electron. In our tests an imbalance of under 0.2 electron followed the gradient poorly.", "At Mg, F1, F2 and F3, a coarser mesh of k-points may change the gradient by up to a quarter, or by 0.04 × 10²¹ V/m² where it is small.", "Where the asymmetry is near 1, Vzz's sign and axis say little.", "The remaining notes are on the crystal's structure and ground state.", "The crystal's relaxation moved far from the starting structure.", "The magnetic order is undecided, since the lowest states are too close to rank with confidence.", "The ground state's Fermi level lies about 0.3 eV below a gap of about 9.2 eV, with 2 holes between them for every 32 atoms. The crystal's carriers and moments are those of holes in its anions' p bands. A functional without exact exchange spreads such holes too far, and so can a hybrid on the same symmetric structure. A real crystal would probably trap them, on single anions or in bonds between two, and not be a magnetic metal."]}, "run_times": {"this_property": ["r²SCAN+rVV10 single point with electric field gradients, 2 runs (32 atoms, spin-polarised): 31 s (225 k-points) and 61 s (396 k-points) on 16 vCPUs (AMD EPYC).", "r²SCAN+rVV10 single point (32 atoms, 270 k-points, spin-polarised): 59 s on 16 vCPUs (AMD EPYC).", "Together these used 40 vCPU-minutes."]}}